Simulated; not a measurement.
{"formula": "Pt4InP", "space_group": "P4/mmm", "property": "band gap", "method": {"name": "HSE06, without phonons or spin–orbit coupling, but for the values that name the coupling", "program": "dft", "known_error": "In our tests HSE06 closed several narrow gaps, of up to 0.3 eV, and an optical one of 0.75 eV. A zero can also be false where the real crystal has a lower symmetry."}, "structure": {"cell": {"a": 3.888, "c": 6.918}, "sites": [["Pt", "4i", 0, 0.5, 0.2903], ["In", "1a", 0, 0, 0], ["P", "1d", 0.5, 0.5, 0.5]], "relaxed_in": "r²SCAN", "starting_structure": "a calculated one from the Alexandria database"}, "values": {"band_gap_eV": 0.0, "band_gap_with_spin_orbit_eV": 0.0}, "ground_state": {"method": "r²SCAN", "program": "dft", "energy_above_hull_meV_per_atom": 92, "band_gap_eV": 0.0, "band_gap_with_spin_orbit_eV": 0.0, "magnetic_order": "none"}, "notes_on_the_results": {"notes": ["When HSE06 is made self-consistent with spin–orbit coupling, there is still no gap."]}, "run_times": {"this_property": ["HSE06 single point with band energies (6 atoms, 144 k-points, bands at 4 k-points): 19 s on 16 vCPUs (Intel Xeon).", "r²SCAN+SOC single point with band energies (6 atoms, 294 k-points, with a search for the band edges over many further k-points): 12 s on 16 vCPUs (Intel Xeon).", "HSE06+SOC single point with band energies (6 atoms, 144 k-points, bands at 1 k-point): 2.8 min on 16 vCPUs (Intel Xeon).", "Together these used 53 vCPU-minutes."]}}